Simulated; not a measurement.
{"material": "amorphous SiO₂/largely crystalline HfO₂ with an oxide layer of 50% Ge and 50% Y", "family": "dipole layers between amorphous silica and largely crystalline hafnia", "design": {"dopant": "Y", "codopant": "Ge", "share": 50}, "added_cations_1e14_per_cm2": {"Ge": 3.63, "Y": 3.63}, "method": "Learned potentials made this structure. NEP89 quenched the two films, and PET-MAD relaxed them, and then, with every mass set to 25 u, melted the middle of the stack at 5000 K, held it at 3200 K for 4.5 ps, cooled it to 1400 K in 9 ps and then to 100 K, and relaxed it. r²SCAN at 500 eV (PAW, Γ point, dipole correction) then relaxed it for up to 12 steps, towards 0.12 eV/Å. Atoms tagged 0 stayed where the potentials put them, and those tagged 2 moved as one body. The undoped stacks' and crystalline oxides' values were calculated beforehand in the DFT code, with the same PAW files. A threshold shift is the vacuum step of a blank, which is the same stack with a layer of HfO₂, less this stack's.", "check_against_measurements": "This method missed its check: for six elements, differences between mean shifts were 0.32 V off, where 0.25 was allowed and predicting no change gives 0.44. That supports a large change's direction, and not its size. The other quantities are unchecked. No measured shift was compared for Ge. Measured with Y alone, in other stacks: −0.14 V for 0.1 nm of its oxide, and −0.22 V for 0.7 nm (Zheng et al., IEEE Transactions on Electron Devices, 2022).", "limits": "There is no silicon channel, gate metal or fixed charge, and the layer was put at the interface by hand. The potentials have no explicit long-range electrostatics. PET-MAD's energies favour large dipoles more than r²SCAN's do, so it probably exaggerates differences between layers. The slab's free faces can set its gap. The melt's height is fixed by an assumed volume for each oxide, which the added thickness mostly repeats.", "note": "This is one small glass. Its step scatters from glass to glass by 0.6 to 1.2 V, depending on the layer, so only the mean of many is a prediction. A state's shares are as the DFT code divides it among the atoms, and another division would give other shares.", "zero_of_the_shifts": "The blank only adds HfO₂ to HfO₂, which should shift nothing, yet its vacuum step lies 0.26 ± 0.05 V from that of the stack with no layer, for an unknown cause. So the zero of these shifts is unsure by about that much, and those from the blank were mostly more negative than the measured ones. This layer's mean shift is negative from the blank and positive from the stack with no layer, so the calculation doesn't show which way it moves a threshold.", "threshold_shift_of_all_cells_V": {"mean": -0.162, "standard_error": 0.073, "cells": 127, "mean_from_the_stack_with_no_layer": 0.098}, "r2SCAN": {"vacuum_step_hafnia_less_silica_eV": -1.509, "slab_gap_eV": 4.019, "highest_filled_state_shares": {"O": 0.93, "Si": 0.0, "Hf": 0.06, "Ge": 0.0, "Y": 0.0}, "lowest_empty_state_shares": {"O": 0.58, "Si": 0.04, "Hf": 0.1, "Ge": 0.12, "Y": 0.17}, "threshold_shift_V": -0.117, "largest_force_left_eV_per_angstrom": 0.055, "dopants": {"Ge": {"effective_coordination_number": 4.44, "oxygen_bond_angstrom": 1.795, "share_of_its_oxygens_on_Si": 0.35, "share_of_its_oxygens_on_Hf": 0.53}, "Y": {"effective_coordination_number": 5.16, "oxygen_bond_angstrom": 2.238, "share_of_its_oxygens_on_Si": 0.6, "share_of_its_oxygens_on_Hf": 0.35}}, "Si_O_Si_bridges": 40, "oxygens_on_one_Si": 16, "O_O_bonds": 0}, "structure_from_the_learned_potentials": {"cell_angstrom": [10.5, 10.5, 29.0], "elements": "O Si O O O O O O O O O O O Si Si Si O O Si Si O O O O Si Si O Si Si O Si O Si O O O O Si O Si Si O O O Si O O O O O Si O O O O O O O Si O Si O Si O O Si Si Si Si O O O O Hf O O O Hf O O O Hf O O Hf O O Hf Hf O O Hf O O O O Hf O O O O Hf Hf O Hf O Hf Hf O Hf O O O Hf O O Hf O O Hf O O O Hf Hf O Hf O O O O Hf Hf O O Hf O O O O O Hf O O O O O O Ge Ge O Y O O O O O O O O Y O Y Y Ge Ge", "tags": "1001100011101111001100100000111001101100011111010110100111100001110011001211212221112211222111111221212222212112122211212211211122122112211122211111111111111111111111", "positions_angstrom": [[7.388, 7.972, 11.87], [8.002, 7.991, 5.993], [7.133, 3.147, 7.364], [8.044, 6.384, 9.359], [1.496, 6.423, 10.94], [8.863, 3.274, 5.456], [6.727, 7.056, 5.606], [1.797, 2.548, 8.443], [10.056, 7.792, 12.336], [4.204, 9.023, 16.806], [3.157, 8.943, 10.719], [3.029, 1.208, 6.529], [8.633, 10.172, 12.105], [5.335, 10.146, 16.455], [9.616, 3.996, 13.357], [6.688, 4.388, 13.478], [7.755, 9.486, 5.331], [6.931, 1.698, 5.107], [4.917, 4.266, 11.089], [3.718, 1.57, 11.596], [6.109, 5.636, 7.739], [7.339, 0.576, 7.467], [0.794, 4.359, 9.632], [2.779, 5.827, 8.345], [5.842, 5.8, 6.152], [6.678, 1.872, 8.234], [9.803, 2.257, 7.912], [6.895, 0.259, 5.909], [5.925, 8.174, 11.115], [7.312, 5.664, 14.243], [0.624, 6.473, 12.353], [10.271, 7.116, 8.124], [10.006, 3.238, 6.593], [2.37, 2.25, 12.201], [4.852, 2.7, 11.497], [5.298, 10.439, 5.911], [6.075, 4.475, 9.965], [4.114, 9.894, 9.723], [10.113, 4.796, 7.039], [2.876, 5.554, 6.745], [8.895, 7.682, 8.782], [7.189, 1.866, 9.743], [0.844, 0.08, 12.69], [5.631, 9.552, 10.312], [8.921, 8.707, 11.597], [8.04, 3.609, 12.815], [8.03, 8.326, 7.578], [3.445, 4.745, 10.614], [1.516, 6.285, 6.16], [9.743, 4.319, 14.898], [1.16, 1.627, 13.088], [4.183, 9.732, 8.077], [4.153, 0.358, 12.606], [0.881, 2.665, 5.944], [4.234, 6.1, 6.021], [9.164, 8.688, 9.992], [5.602, 4.982, 12.401], [3.597, 0.88, 10.128], [2.103, 5.34, 9.83], [3.01, 3.944, 6.551], [10.464, 6.344, 6.7], [6.355, 4.455, 5.337], [4.367, 0.51, 7.114], [6.746, 4.936, 17.136], [10.383, 1.963, 10.391], [6.508, 5.862, 9.26], [2.219, 2.569, 6.863], [7.271, 3.165, 5.751], [0.376, 2.796, 9.154], [5.631, 6.987, 10.079], [9.401, 7.14, 5.694], [5.075, 1.674, 8.017], [0.954, 8.603, 16.175], [9.194, 10.098, 23.465], [2.544, 7.004, 17.944], [0.526, 7.235, 20.08], [5.693, 8.635, 22.072], [0.419, 3.164, 18.674], [2.193, 0.858, 21.885], [2.194, 3.383, 22.073], [7.444, 0.892, 23.841], [9.193, 5.892, 19.712], [2.006, 4.348, 18.219], [9.658, 6.826, 17.965], [7.442, 7.516, 22.361], [3.942, 6.142, 23.833], [7.401, 10.005, 20.123], [3.708, 3.128, 18.488], [2.194, 10.1, 23.466], [3.945, 8.95, 23.893], [9.192, 0.852, 21.882], [5.817, 0.62, 19.762], [7.589, 2.055, 20.186], [9.108, 1.696, 18.111], [2.055, 1.808, 18.272], [7.501, 7.135, 20.243], [7.516, 3.126, 18.419], [3.944, 0.892, 23.836], [2.194, 8.633, 22.074], [6.528, 9.768, 15.373], [5.694, 6.109, 21.88], [2.187, 5.848, 19.668], [3.943, 2.267, 22.366], [9.193, 3.378, 22.077], [5.694, 4.851, 23.462], [7.44, 3.702, 23.891], [3.942, 7.518, 22.363], [8.171, 0.25, 16.628], [7.442, 8.95, 23.888], [0.771, 10.018, 14.661], [4.249, 9.862, 19.553], [0.445, 3.699, 23.891], [9.27, 4.276, 18.057], [5.694, 10.101, 23.465], [9.195, 8.629, 22.073], [0.441, 6.14, 23.841], [9.095, 0.42, 19.818], [4.844, 6.727, 15.347], [9.197, 6.102, 21.881], [2.192, 0.467, 19.782], [2.188, 6.106, 21.883], [3.944, 3.701, 23.891], [7.349, 4.698, 19.74], [0.347, 8.495, 18.289], [0.443, 7.513, 22.367], [9.406, 10.423, 15.167], [5.818, 6.009, 19.867], [2.195, 9.368, 18.509], [0.444, 8.949, 23.893], [7.443, 6.143, 23.833], [3.816, 1.865, 20.232], [2.193, 4.85, 23.465], [7.442, 2.265, 22.367], [4.1, 4.758, 19.662], [3.828, 7.31, 20.18], [0.444, 2.264, 22.365], [5.693, 3.384, 22.071], [0.339, 9.916, 19.904], [0.371, 4.683, 20.044], [0.4, 1.948, 20.248], [5.696, 0.858, 21.884], [9.194, 4.85, 23.465], [0.441, 0.89, 23.837], [5.306, 7.119, 18.207], [4.358, 3.606, 16.637], [1.488, 6.53, 13.711], [7.365, 7.361, 16.204], [4.984, 8.176, 12.502], [5.934, 6.446, 16.698], [3.734, 8.377, 18.555], [10.319, 2.567, 12.967], [2.592, 7.275, 15.471], [2.668, 8.946, 13.953], [1.461, 1.37, 14.695], [5.894, 3.252, 14.307], [7.216, 2.208, 16.444], [4.672, 1.032, 15.913], [10.144, 5.161, 12.376], [6.312, 10.417, 17.745], [9.193, 9.65, 17.954], [8.778, 5.616, 16.268], [5.636, 2.358, 18.568], [8.549, 1.662, 11.333], [6.564, 7.797, 14.198], [3.488, 9.238, 12.458], [5.536, 2.582, 15.88]]}, "structure_after_r2SCAN": {"cell_angstrom": [10.5, 10.5, 29.0], "elements": "O Si O O O O O O O O O O O Si Si Si O O Si Si O O O O Si Si O Si Si O Si O Si O O O O Si O Si Si O O O Si O O O O O Si O O O O O O O Si O Si O Si O O Si Si Si Si O O O O Hf O O O Hf O O O Hf O O Hf O O Hf Hf O O Hf O O O O Hf O O O O Hf Hf O Hf O Hf Hf O Hf O O O Hf O O Hf O O Hf O O O Hf Hf O Hf O O O O Hf Hf O O Hf O O O O O Hf O O O O O O Ge Ge O Y O O O O O O O O Y O Y Y Ge Ge", "tags": "1001100011101111001100100000111001101100011111010110100111100001110011001211212221112211222111111221212222212112122211212211211122122112211122211111111111111111111111", "positions_angstrom": [[7.354, 7.952, 11.779], [8.002, 7.991, 5.993], [7.133, 3.147, 7.364], [8.041, 6.392, 9.374], [1.436, 6.458, 10.844], [8.863, 3.274, 5.456], [6.727, 7.056, 5.606], [1.797, 2.548, 8.443], [10.011, 7.778, 12.318], [4.098, 8.876, 16.524], [3.128, 8.939, 10.638], [3.029, 1.208, 6.529], [8.586, 10.143, 12.098], [5.23, 9.982, 16.16], [9.581, 3.983, 13.213], [6.623, 4.267, 13.359], [7.755, 9.486, 5.331], [6.931, 1.698, 5.107], [4.868, 4.272, 11.038], [3.664, 1.584, 11.555], [6.109, 5.636, 7.739], [7.339, 0.576, 7.467], [0.77, 4.35, 9.61], [2.779, 5.827, 8.345], [5.842, 5.8, 6.152], [6.678, 1.872, 8.234], [9.803, 2.257, 7.912], [6.895, 0.259, 5.909], [5.889, 8.206, 11.04], [7.213, 5.467, 14.252], [0.565, 6.444, 12.244], [10.271, 7.116, 8.124], [10.006, 3.238, 6.593], [2.326, 2.272, 12.168], [4.8, 2.707, 11.425], [5.298, 10.439, 5.911], [6.053, 4.499, 9.952], [4.081, 9.921, 9.696], [10.113, 4.796, 7.039], [2.876, 5.554, 6.745], [8.895, 7.682, 8.782], [7.16, 1.882, 9.744], [0.832, 0.058, 12.501], [5.606, 9.611, 10.293], [8.887, 8.699, 11.562], [8.006, 3.586, 12.685], [8.03, 8.326, 7.578], [3.396, 4.764, 10.602], [1.516, 6.285, 6.16], [9.756, 4.328, 14.741], [1.102, 1.588, 12.986], [4.183, 9.732, 8.077], [4.089, 0.362, 12.555], [0.881, 2.665, 5.944], [4.234, 6.1, 6.021], [9.17, 8.709, 9.969], [5.55, 4.992, 12.355], [3.529, 0.893, 10.09], [2.07, 5.342, 9.792], [3.01, 3.944, 6.551], [10.464, 6.344, 6.7], [6.355, 4.455, 5.337], [4.367, 0.51, 7.114], [6.574, 5.006, 17.295], [10.379, 1.932, 10.368], [6.504, 5.88, 9.25], [2.219, 2.569, 6.863], [7.271, 3.165, 5.751], [0.371, 2.783, 9.145], [5.6, 7.028, 9.998], [9.401, 7.14, 5.694], [5.075, 1.674, 8.017], [0.856, 8.478, 15.945], [9.132, 9.853, 23.152], [2.486, 6.815, 17.651], [0.465, 7.013, 19.804], [5.632, 8.39, 21.759], [0.36, 2.974, 18.372], [2.132, 0.613, 21.572], [2.133, 3.138, 21.761], [7.382, 0.647, 23.528], [9.152, 5.659, 19.45], [1.942, 4.164, 17.927], [9.629, 6.633, 17.707], [7.381, 7.271, 22.049], [3.88, 5.898, 23.52], [7.324, 9.767, 19.795], [3.639, 2.95, 18.197], [2.132, 9.855, 23.154], [3.883, 8.706, 23.58], [9.13, 0.607, 21.57], [5.747, 0.398, 19.461], [7.522, 1.788, 19.897], [9.01, 1.496, 17.812], [1.993, 1.622, 17.964], [7.462, 6.893, 19.914], [7.442, 2.926, 18.218], [3.882, 0.647, 23.524], [2.132, 8.388, 21.762], [6.399, 9.618, 15.058], [5.633, 5.864, 21.567], [2.13, 5.657, 19.379], [3.882, 2.022, 22.053], [9.132, 3.133, 21.764], [5.632, 4.607, 23.149], [7.379, 3.457, 23.579], [3.88, 7.274, 22.051], [8.088, 0.095, 16.371], [7.381, 8.705, 23.576], [0.684, 9.896, 14.448], [4.162, 9.682, 19.293], [0.383, 3.454, 23.579], [9.168, 4.086, 17.809], [5.633, 9.856, 23.152], [9.134, 8.384, 21.761], [0.379, 5.895, 23.529], [9.017, 0.188, 19.515], [4.787, 6.606, 15.162], [9.135, 5.857, 21.568], [2.114, 0.282, 19.479], [2.126, 5.862, 21.57], [3.882, 3.457, 23.579], [7.358, 4.403, 19.636], [0.272, 8.315, 18.013], [0.381, 7.268, 22.054], [9.298, 10.255, 14.907], [5.833, 5.731, 19.52], [2.127, 9.174, 18.241], [0.382, 8.704, 23.58], [7.381, 5.898, 23.52], [3.737, 1.678, 19.923], [2.132, 4.606, 23.152], [7.381, 2.02, 22.054], [4.049, 4.578, 19.349], [3.683, 7.117, 19.908], [0.382, 2.019, 22.053], [5.632, 3.14, 21.758], [0.265, 9.703, 19.618], [0.325, 4.448, 19.761], [0.337, 1.729, 19.926], [5.634, 0.614, 21.572], [9.132, 4.605, 23.153], [0.38, 0.645, 23.524], [5.236, 7.128, 18.044], [4.332, 3.481, 16.374], [1.438, 6.427, 13.581], [7.304, 7.3, 16.042], [4.938, 8.174, 12.41], [5.845, 6.446, 16.544], [3.663, 8.189, 18.32], [10.264, 2.537, 12.879], [2.55, 7.163, 15.297], [2.572, 8.871, 13.798], [1.334, 1.261, 14.588], [5.822, 3.048, 14.038], [7.14, 2.112, 16.185], [4.566, 0.884, 15.662], [10.064, 5.148, 12.209], [6.226, 10.251, 17.438], [9.115, 9.466, 17.657], [8.66, 5.486, 16.116], [5.566, 2.169, 18.294], [8.53, 1.617, 11.297], [6.51, 7.632, 14.018], [3.444, 9.24, 12.366], [5.456, 2.406, 15.621]]}, "run_times": ["melt and quench of 2 cells with the learned potential PET-MAD, 64 runs (166 atoms): 2,985 to 5,822 s each on 4 vCPUs (AMD EPYC, Intel Xeon).", "r²SCAN relaxation, 128 runs (166 atoms): 103 to 894 s each on 16 vCPUs (AMD EPYC, Intel Xeon).", "HSE06 single point, 4 runs (166 atoms): 470 to 863 s each on 16 vCPUs (AMD EPYC, Intel Xeon)."]}